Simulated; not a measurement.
{"formula": "CsUTe2", "space_group": "P6_3/mmc", "property": "orbital make-up of the electronic states", "method": {"name": "r²SCAN+rVV10, with Löwdin's projections of the states", "program": "our DFT code", "known_error": "In our tests on 61 crystals, our DFT code and VASP agreed within 0.05 eV on a centre and 1 point on a share nine times in ten, but another choice of orbitals often changes a share by 10 to 60% of itself, and typically moves a centre by 0.1 eV, or by 0.3 for an early metal's d and 0.7 for a metal's p."}, "notes": ["Our DFT code projects the states on free atoms' orbitals, made orthogonal by Löwdin's method, and our own script averages over energy, so counts and shares are approximate.", "The remaining notes are on the crystal's structure and ground state.", "A partly filled 5f shell has several states in r²SCAN, and a calculation can end in one that is up to 0.1 eV per atom above the lowest, with another gap and another ranking of the magnetic orders.", "The ground state's moments on uranium are the spins alone, without the orbital moments that spin–orbit coupling brings. The real moments on uranium, and their order, may be quite different, or they may vanish.", "Spin–orbit coupling, which is left out, splits the 5f bands of uranium, and may change the band gap markedly.", "r²SCAN+rVV10 can choose the wrong magnetic order, or give one to a crystal that really has none."], "caution": "The crystal's structure or ground state is in some doubt; see the notes after the results.", "values": {"filled_shells": null, "shares_of_the_band_edges_percent": null}, "structure": {"cell": {"a": 4.635, "c": 17.758}, "sites": [["Cs", "2c", "1/3", "2/3", 0.25], ["U", "2a", 0, 0, 0], ["Te", "4f", "1/3", "2/3", 0.5986]], "relaxed_in": "r²SCAN+rVV10", "starting_structure": "a calculated one from the Alexandria database"}, "ground_state": {"method": "r²SCAN+rVV10", "program": "our DFT code", "energy_above_hull_meV_per_atom": 0, "magnetic_order": "antiferromagnetic"}, "notes_on_the_results": {"notes": ["A run for this analysis departs from the ground state's: the gap between the same k-points is 0.41 eV in place of 0.27. So one of the two isn't converged, or they are in different states. For that reason its figures, which follow, don't count as the crystal's values. Filled states per atom, of the shells that this analysis covers, with their centre, and in brackets their mean energies around the 10% and the 90% mark: Cs 5p, 6.0 electrons at −9.65 eV (−10.05 to −9.46); U 6d, 2.0 electrons at −3.59 eV (−10.75 to −1.92); U 5f, 2.9 electrons at −0.34 eV (−1.77 to −0.06); Te 5s, 1.7 electrons at −11.10 eV (−11.40 to −10.06); Te 5p, 4.7 electrons at −2.60 eV (−3.65 to −1.85). Energies are from the valence-band top, and states are counted down to −12 eV, or −17 for Cs 5p, U 6d, Te 5s and Te 5p. A shell may have gaps between its marks, and a little weight in a distant band can pull either one far out. The d shell of U is wide enough to take in part of its neighbours' states, so its count can be too high. The highest energy at which Cs 5p holds most of the states is −9.27 eV, and the next band begins 5.00 eV above that. In reality the 5f states of U are much changed by spin–orbit coupling and by correlation, which are left out, so their figures are only a rough guide.", "A run for this analysis departs from the ground state's: the gap between the same k-points is 0.41 eV in place of 0.27. So one of the two isn't converged, or they are in different states. For that reason its figures, which follow, don't count as the crystal's values. States within 0.3 eV of the valence-band top: 91% U 5f, 4% Te 5p and 4% U 6d. The highest filled state itself is 89% U 5f and 11% Te 5p. The d shell of U is wide enough to take in part of its neighbours' states, so its share can be too high. States within 0.3 eV of the conduction-band bottom: 63% U 6d, 13% U 5f, 9% Te 5p and 16% in other orbitals. The lowest empty state itself is 74% U 6d, 7% Te 5p and 19% in other orbitals. The analysis covers only U 6d, U 5f, Te 5s and Te 5p, so any other shell, such as the s of Cs and U, counts among the other orbitals, however large its part. In reality the 5f states of U are much changed by spin–orbit coupling and by correlation, which are left out, so their figures are only a rough guide.", "The remaining notes are on the crystal's structure and ground state.", "In r²SCAN+rVV10, a gap as narrow as this crystal's is often half the real one, or less."]}, "run_times": {"this_property": ["Our DFT code, r²SCAN+rVV10 single point with density of states, 2 runs (16 atoms, 588-point k-mesh for the density of states, spin-polarised): 5.0 min (147 k-points) and 5.2 min (300 k-points) on 16 vCPUs (Intel Xeon)."]}}